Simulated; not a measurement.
{"formula": "Cs2BiCu3F12", "space_group": "R-3m", "property": "Bader charges", "method": {"name": "r²SCAN+U (U = 3 eV on Cu), with Bader's analysis of the density", "program": "our DFT code", "known_error": "In our tests on over 100 crystals, our DFT code's and VASP's mean charges of an element differed by 0.01 e in the median, and by about 0.3 e at most, in perchlorates, where our DFT code's match a calculation with all the electrons."}, "notes": ["A Bader charge is not an oxidation state: in a salt it's usually smaller, and in an alloy it also counts how the atoms share the space.", "Our own script averages the atoms' charges, and gives any maximum of the density on a bond between two like atoms of a non-metal or metalloid to those atoms.", "The values leave out spin–orbit coupling.", "The remaining notes are on the crystal's structure and ground state.", "In our tests on five chlorides and bromides, the gap in r²SCAN with a U was up to 1.5 eV too narrow. We have tested no fluoride, whose gap may be several eV too narrow.", "r²SCAN+U can choose the wrong magnetic order, or give one to a crystal that really has none.", "Where Cu is beyond divalent, the gap and the moments can be false: r²SCAN with a U gave both to LaCuO₃, whose films are paramagnetic metals (Wang et al., arXiv:2504.07369, 2025)."], "caution": "The crystal's structure or ground state is in some doubt; see the notes after the results.", "values": {"mean_charges_e": {"Cs": 0.95, "Bi": 2.5, "Cu": 1.47, "F": -0.73}, "mean_basin_volumes_Å3": {"Cs": 37.9, "Bi": 14.9, "Cu": 8.9, "F": 15.4}}, "structure": {"cell": {"a": 7.213, "c": 20.475}, "sites": [["Cs", "6c", 0, 0, 0.3982], ["Bi", "3a", 0, 0, 0], ["Cu", "9d", 0.5, 0, 0.5], ["F", "18h", 0.1295, 0.8705, 0.1757], ["F", "18h", 0.1451, 0.8549, 0.9438]], "relaxed_in": "r²SCAN+U (U = 3 eV on Cu)", "starting_structure": "a calculated one from the Alexandria database"}, "ground_state": {"method": "r²SCAN+U", "program": "our DFT code", "energy_above_hull_meV_per_atom": 23, "magnetic_order": "antiferromagnetic", "kind_of_order_is_decided_in_this_method": false}, "notes_on_the_results": {"notes": ["The remaining notes are on the crystal's structure and ground state.", "The magnetic order is undecided, since the lowest states are too close to rank with confidence.", "The gap depends on the order: in r²SCAN+U and on the same k-points, another state, with a net moment of 2.0 μB per formula unit, has a gap that is 0.13 eV narrower.", "In its magnetic order, a distortion shifts atoms by up to 0.03 Å, which is averaged out in the structure that is given.", "The ground state's band edges weren't searched for again with spin–orbit coupling, so its gap with that may be too wide."]}, "run_times": {"this_property": ["Our DFT code, r²SCAN+U single point with Bader charges (36 atoms, 64 k-points, spin-polarised): 2.8 min on 16 vCPUs (Intel Xeon)."]}}